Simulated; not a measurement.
{"property": "hyperfine couplings of a paramagnetic defect, as ESR and ENDOR would see them", "host": "SiGe, ordered as zinc blende (the real alloy is random)", "formula": "SiGe", "defect": "an interstitial F", "symbol": "F_i", "charge": 0, "spin_S": "1/2", "method": "Every coupling is calculated by DFT, and not measured, in the plane-wave PAW program VASP 6.6.1 (a patched build), with the tensors as in Szász, Hornos, Marsman and Gali (Phys. Rev. B 88, 075202). Each is under its method's name: the screened hybrid HSE06; DD-PBE0, an unscreened hybrid with a share of 1/ε∞ = 0.081 of exact exchange (with ε∞ from HSE06 in our DFT code); the meta-GGA r²SCAN; or the GGA PBEsol. With less exact exchange a trapped carrier tends to spread further. The cell has 216 sites, on r²SCAN's lattice from our DFT code, with the Γ point alone, a cutoff of 400 eV and the PAW files F, Ge_GW and Si_GW. The starting structure and the spin came from an earlier search over sites, shapes and spins, in r²SCAN and HSE06 in our DFT code. HSE06 relaxed it at that spin, aiming at forces under 0.05 eV/Å. Each method was then made self-consistent at that one structure and spin, from HSE06's orbitals. To show the one k-point's error, which is probably smaller in the hybrids, PBEsol was also run on a 2×2×2 Monkhorst–Pack mesh. The contact term includes VASP's perturbative term for the core's polarisation at F, which VASP finds with a GGA's potential in every method. It leaves out the frozen core's polarisation at Ge and Si. No quadrupole coupling is given for Ge, as the field gradient there depends too much on the PAW file or on spin–orbit coupling. The calculation is scalar-relativistic, with no spin–orbit coupling, and so has no g shift and no orbital term. It has no vibrations either. Nuclear spins, moments and abundances are from EasySpin's table, after Stone (IAEA INDC(NDS)-0658 and 0650).", "lab_check": "For nuclei other than transition-metal guests' own, the method passed its check against 73 measured couplings of 45 centres: HSE06's median error in a coupling's size was 7%, with 65 within 30%. DD-PBE0's was 7%, r²SCAN's 10% and PBEsol's 19%. HSE06's median error in 16 measured quadrupole couplings' sizes was 8%, and 58 of 71 centres had the point group of their source's model. Signs weren't checked, and many of the measured values were read from abstracts or from others' tables. Another 8 measured centres have no finished calculation.", "known_error": "In tests in HSE06 on a few centres, the largest coupling of the atom with the most spin changed by up to 7% in a cell twice as large (5 centres, in SiC, AlN, Si₃N₄ and HfO₂), by up to 3% with a higher cutoff and finer grids (9 centres), and by under 1% when relaxed further (10). In the first two of those tests, weaker couplings changed by up to 11% and 6%. All of those were at the Γ point. For five more centres in smaller cells of InGaZnO₄, In₂O₃ and ZnO, three of them at a mean-value point, the higher cutoff and finer grids changed none by over 4%. In narrower gaps the spin reaches further, and the errors are larger: for Se⁺ in Si, in PBEsol, 512 sites on a mesh changed the nearest Si's coupling by about 20%, and a weaker one by over a factor of two. Each PAW file was tested on a few small radicals or free ions, against all-electron X2C in PySCF in the same functional, with the coupling's operator by our own code. Each isotope below has VASP's error in a for the worst test with s-like spin, and for the worst with pure p or d spin, whose a comes from polarisation alone, where there was such a test. Those errors are percentages of the all-electron HSE06 value, and a positive one lies on the side away from zero. With p or d spin, much of r²SCAN's and PBEsol's difference from HSE06 in a is this error in the core's treatment, so b and the atoms' spins compare the functionals more fairly. The field gradients weren't tested in that way. Quadrupole couplings of B, Zn, Ga, Ge and In may be somewhat off. Searching 61 defects again, with three times the random moves, found a lower state at 7 of their 183 stable charges (4%).", "definitions": "Couplings are for H = S·A·I, with the state's whole spin S, and include the sign of the isotope's magnetic moment. The isotropic part a is the contact term. The axial part b is half of the dipolar principal value of largest size, so an axial tensor has a + 2b along its axis and a − b across it. At g = 2, 28.0 MHz splits a line by 1 mT. Vzz is the electric field gradient's principal value of largest size, and η is |Vxx − Vyy|/|Vzz|. In the methods other than HSE06, b and Vzz are from the principal values whose axes lie nearest to HSE06's. An atom's spin is the net spin, in electrons, of all the space that is nearer to it than to any other atom, so a vacancy's is shared among its neighbours. The parts by angular momentum are those within its PAW sphere, which misses much of a diffuse orbital and can take in some of a neighbour's. Places are in Å from the defect's middle. They and the axes are in the Cartesian frame of the primitive cell below. A small v is a vacancy.", "notes": ["In the search this charge was never the lowest, at any Fermi level in the gap, so it would be seen only out of equilibrium, as after light or irradiation."], "structure_in_HSE06": {"in_words": "One F lies between the sites, with 1 Si at 1.64 Å. Of the host's other atoms, these have drawn apart: Ge–Si from 2.40 to 3.85 Å.", "atoms_as_element_x_y_z_spin": ["F 0.00 0.00 0.00 0.04", "Si -0.92 0.98 -0.94 0.01", "Ge 1.30 -1.23 1.28 0.31", "Ge -2.14 -0.64 -2.17 0.00", "Si -0.67 -2.15 2.19 0.05", "Ge -2.14 2.20 0.69 0.00", "Ge 0.71 2.20 -2.16 0.00", "Si 2.22 -2.15 -0.70 0.05", "Si 2.21 0.75 2.19 0.05"]}, "spin_on_all_atoms_by_element": {"HSE06": {"F": 0.04, "Ge": 0.58, "Si": 0.38}, "DD-PBE0": {"F": 0.03, "Ge": 0.56, "Si": 0.41}, "r²SCAN": {"F": 0.04, "Ge": 0.55, "Si": 0.42}, "PBEsol": {"F": 0.03, "Ge": 0.53, "Si": 0.45}, "PBEsol on the mesh": {"F": 0.04, "Ge": 0.53, "Si": 0.43}}, "isotopes": {"¹⁹F": {"I": "1/2", "γ/2π_MHz/T": 40.078, "natural_abundance_percent": 100.0, "tests_on_radicals": {"with s-like spin": {"all_electron_a_in_HSE06_MHz": 999, "VASP's_error_percent": {"HSE06": -1, "r²SCAN": 7, "PBEsol": 0}}, "with pure p spin": {"all_electron_a_in_HSE06_MHz": 153, "VASP's_error_percent": {"HSE06": 32, "r²SCAN": 205, "PBEsol": 59}}, "VASP's_error_in_b_in_HSE06_percent": 1}}, "⁷³Ge": {"I": "9/2", "γ/2π_MHz/T": -1.49, "Q_barn": -0.19, "natural_abundance_percent": 7.73, "tests_on_radicals": {"with s-like spin": {"all_electron_a_in_HSE06_MHz": -209, "VASP's_error_percent": {"HSE06": 1, "r²SCAN": -2, "PBEsol": 1}}, "with pure p spin": {"all_electron_a_in_HSE06_MHz": -60.2, "VASP's_error_percent": {"HSE06": -3, "r²SCAN": -14, "PBEsol": 0}}, "VASP's_error_in_b_in_HSE06_percent": 1}}, "²⁹Si": {"I": "1/2", "γ/2π_MHz/T": -8.465, "natural_abundance_percent": 4.6832, "tests_on_radicals": {"with s-like spin": {"all_electron_a_in_HSE06_MHz": -416, "VASP's_error_percent": {"HSE06": 1, "r²SCAN": -5, "PBEsol": 2}}, "with pure p spin": {"all_electron_a_in_HSE06_MHz": -145, "VASP's_error_percent": {"HSE06": 3, "r²SCAN": -15, "PBEsol": 8}}, "VASP's_error_in_b_in_HSE06_percent": -1}}}, "about_the_shells": "No symmetry was imposed on the runs. The approximate point group has those of the crystal's operations that keep the nearby atoms within 0.07 Å (0.2 Å in a flexible network, if its bonds match), and the main spins and their couplings within 15%, in HSE06 or on a mesh if one was run. Spins and tensors are averaged over it, since the supercell and its k-point often have less symmetry than the defect. Where they split like nuclei by more than that, the group found is too low. A shell is the nuclei of one element that lie about as far from the defect's middle and whose principal values match within about 5% of the largest, by symmetry or by chance. Its values are their mean, and its place, neighbours and axis are those of one of them. Only the defect's own atoms, those with the most spin and the most strongly coupled are given, and none that lies nearly as close to the defect's image in the next cell. The values are for one frozen structure, whose spin can be gathered on fewer atoms than ESR finds. A real centre that hops or tunnels between like distortions shows their average, and one on another of the host's sites may differ.", "shells": [{"nucleus": "¹⁹F", "count": 1, "role": "the defect's own", "place_Å": "0.00 0.00 0.00", "from_the_nearest_atom_with_the_most_spin_Å": 2.2, "neighbours": "1 Si at 1.64 Å", "spin_on_each_atom": {"HSE06": 0.039, "DD-PBE0": 0.034, "r²SCAN": 0.037, "PBEsol": 0.029, "PBEsol on the mesh": 0.036}, "spin_in_its_sphere_in_HSE06": {"s": 0.005, "p": 0.007}, "isotropic_a_MHz": {"PBEsol": 305, "PBEsol on the mesh": 442}, "core's_part_of_a_in_HSE06_MHz": -2.19, "axial_b_MHz": {"HSE06": 16.1, "DD-PBE0": 15.3, "r²SCAN": 15.3, "PBEsol": 13.9, "PBEsol on the mesh": 12.6}, "principal_values_in_HSE06_MHz": [490, 441, 441], "axis_of_b_in_HSE06": "0.59 -0.55 0.59"}, {"nucleus": "⁷³Ge", "count": 1, "role": "the one with the most spin in HSE06", "place_Å": "1.30 -1.23 1.28", "neighbours": "1 F at 2.20 Å and 3 Si at 2.36 Å", "spin_on_each_atom": {"HSE06": 0.312, "DD-PBE0": 0.268, "r²SCAN": 0.291, "PBEsol": 0.216, "PBEsol on the mesh": 0.248}, "spin_in_its_sphere_in_HSE06": {"s": 0.024, "p": 0.141, "d": 0.006}, "isotropic_a_MHz": {"HSE06": -78.2, "DD-PBE0": -71.0, "r²SCAN": -75.5, "PBEsol": -66.3, "PBEsol on the mesh": -60.9}, "axial_b_MHz": {"HSE06": -16.3, "DD-PBE0": -13.9, "r²SCAN": -15.8, "PBEsol": -10.9, "PBEsol on the mesh": -12.9}, "principal_values_in_HSE06_MHz": [-111, -61.8, -61.8], "axis_of_b_in_HSE06": "0.58 -0.57 0.58"}, {"nucleus": "²⁹Si", "count": 3, "place_Å": "-0.67 -2.15 2.19", "from_the_nearest_atom_with_the_most_spin_Å": 2.36, "neighbours": "4 Ge at 2.36 to 2.40 Å", "spin_on_each_atom": {"HSE06": 0.047, "DD-PBE0": 0.046, "r²SCAN": 0.048, "PBEsol": 0.043, "PBEsol on the mesh": 0.043}, "spin_in_its_sphere_in_HSE06": {"s": 0.009, "p": 0.007, "d": 0.003}, "isotropic_a_MHz": {"HSE06": -79.5, "DD-PBE0": -76.9, "r²SCAN": -82.0, "PBEsol": -68.7, "PBEsol on the mesh": -54.5}, "axial_b_MHz": {"HSE06": -2.9, "DD-PBE0": -2.76, "r²SCAN": -2.93, "PBEsol": -2.48, "PBEsol on the mesh": -2.55}, "principal_values_in_HSE06_MHz": [-85.3, -77.0, -76.3], "axis_of_b_in_HSE06": "0.66 0.53 -0.53"}, {"nucleus": "²⁹Si", "count": 1, "place_Å": "4.94 0.73 4.92", "from_the_nearest_atom_with_the_most_spin_Å": 5.51, "neighbours": "4 Ge at 2.38 to 2.40 Å", "spin_on_each_atom": {"HSE06": 0.024, "DD-PBE0": 0.024, "r²SCAN": 0.026, "PBEsol": 0.023, "PBEsol on the mesh": 0.023}, "spin_in_its_sphere_in_HSE06": {"s": 0.004, "p": 0.008}, "isotropic_a_MHz": {"HSE06": -34.8, "DD-PBE0": -31.9, "r²SCAN": -35.2, "PBEsol": -28.7, "PBEsol on the mesh": -35.7}, "axial_b_MHz": {"HSE06": -2.54, "DD-PBE0": -2.47, "r²SCAN": -2.69, "PBEsol": -2.32, "PBEsol on the mesh": -2.3}, "principal_values_in_HSE06_MHz": [-39.9, -32.3, -32.1], "axis_of_b_in_HSE06": "0.62 0.47 0.62"}, {"nucleus": "²⁹Si", "count": 2, "place_Å": "4.94 -4.88 -0.69", "from_the_nearest_atom_with_the_most_spin_Å": 5.51, "neighbours": "4 Ge at 2.38 to 2.40 Å", "spin_on_each_atom": {"HSE06": 0.023, "DD-PBE0": 0.023, "r²SCAN": 0.025, "PBEsol": 0.022, "PBEsol on the mesh": 0.022}, "spin_in_its_sphere_in_HSE06": {"s": 0.004, "p": 0.008}, "isotropic_a_MHz": {"HSE06": -32.8, "DD-PBE0": -30.1, "r²SCAN": -33.1, "PBEsol": -27.2, "PBEsol on the mesh": -33.9}, "axial_b_MHz": {"HSE06": -2.4, "DD-PBE0": -2.33, "r²SCAN": -2.54, "PBEsol": -2.19, "PBEsol on the mesh": -2.17}, "principal_values_in_HSE06_MHz": [-37.6, -30.5, -30.3], "axis_of_b_in_HSE06": "0.63 -0.63 -0.47"}, {"nucleus": "⁷³Ge", "count": 1, "place_Å": "3.58 -0.66 3.55", "from_the_nearest_atom_with_the_most_spin_Å": 3.26, "neighbours": "4 Si at 2.38 to 2.41 Å", "spin_on_each_atom": {"HSE06": 0.017, "DD-PBE0": 0.017, "r²SCAN": 0.013, "PBEsol": 0.016, "PBEsol on the mesh": 0.018}, "spin_in_its_sphere_in_HSE06": {"s": 0.004, "p": -0.004, "d": 0.004}, "isotropic_a_MHz": {"HSE06": -17.0, "DD-PBE0": -16.0, "r²SCAN": -16.3, "PBEsol": -14.6, "PBEsol on the mesh": -16.8}, "axial_b_MHz": {"HSE06": 0.32, "DD-PBE0": 0.2, "r²SCAN": 0.39, "PBEsol": 0.08, "PBEsol on the mesh": 0.09}, "principal_values_in_HSE06_MHz": [-17.4, -17.3, -16.4], "axis_of_b_in_HSE06": "0.65 0.39 0.65"}, {"nucleus": "⁷³Ge", "count": 2, "place_Å": "0.73 -3.51 3.55", "from_the_nearest_atom_with_the_most_spin_Å": 3.27, "neighbours": "4 Si at 2.38 to 2.41 Å", "spin_on_each_atom": {"HSE06": 0.016, "DD-PBE0": 0.016, "r²SCAN": 0.013, "PBEsol": 0.015, "PBEsol on the mesh": 0.017}, "spin_in_its_sphere_in_HSE06": {"s": 0.004, "p": -0.004, "d": 0.004}, "isotropic_a_MHz": {"HSE06": -16.1, "DD-PBE0": -15.2, "r²SCAN": -15.4, "PBEsol": -13.8, "PBEsol on the mesh": -15.9}, "axial_b_MHz": {"HSE06": 0.29, "DD-PBE0": 0.18, "r²SCAN": 0.36, "PBEsol": 0.07, "PBEsol on the mesh": 0.08}, "principal_values_in_HSE06_MHz": [-16.4, -16.4, -15.5], "axis_of_b_in_HSE06": "0.38 0.65 -0.65"}, {"nucleus": "²⁹Si", "count": 6, "place_Å": "2.11 -4.82 -3.45", "from_the_nearest_atom_with_the_most_spin_Å": 5.99, "neighbours": "4 Ge at 2.40 to 2.41 Å", "spin_on_each_atom": {"HSE06": 0.008, "DD-PBE0": 0.009, "r²SCAN": 0.009, "PBEsol": 0.009, "PBEsol on the mesh": 0.008}, "spin_in_its_sphere_in_HSE06": {"s": 0.001, "p": 0.001}, "isotropic_a_MHz": {"PBEsol": -11.5, "PBEsol on the mesh": -8.1}, "axial_b_MHz": {"HSE06": -0.53, "DD-PBE0": -0.52, "r²SCAN": -0.62, "PBEsol": -0.46, "PBEsol on the mesh": -0.42}, "principal_values_in_HSE06_MHz": [-12.0, -10.6, -10.2], "axis_of_b_in_HSE06": "0.84 -0.14 -0.53"}], "agreement_between_methods": {"about": "Each is against HSE06. The overlap is 1 − Σ|s − s′|/Σ(|s| + |s′|) over all atoms, and is 1 where their spins are the same. The counts and the mean are over the shells above that have a principal value of 5 MHz or more in HSE06, and the mean is of the changes' sizes, in the principal value whose axis lies nearest to that of HSE06's largest.", "DD-PBE0": {"overlap_of_the_atoms'_spins": 0.94, "shells_with_the_same_sign_of_a": "8 of 8", "same_strongest_shell": true, "mean_change_in_the_largest_principal_value_percent": 8}, "r²SCAN": {"overlap_of_the_atoms'_spins": 0.95, "shells_with_the_same_sign_of_a": "8 of 8", "same_strongest_shell": true, "mean_change_in_the_largest_principal_value_percent": 4}, "PBEsol": {"overlap_of_the_atoms'_spins": 0.87, "shells_with_the_same_sign_of_a": "8 of 8", "same_strongest_shell": true, "mean_change_in_the_largest_principal_value_percent": 17}}, "host_crystal": {"space_group": "F-43m", "primitive_cell_Å": ["2.7734 -2.7734 0.0000", "-2.7734 0.0000 -2.7734", "2.7734 2.7734 0.0000"], "supercell_matrix": [[3, 6, 3], [3, 0, 3], [3, 0, -3]], "nearest_image_Å": 16.6}, "run_times": ["a rough start in PBEsol or PBEsol+U, an HSE06 relaxation, and the couplings in HSE06 and then in the three other methods, and in PBEsol on a mesh, in VASP (217 atoms): 5,374 s on 32 vCPUs (Intel Xeon)."]}